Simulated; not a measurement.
{"formula": "Y6ScIn", "space_group": "P4/mmm", "property": "a calculation that gave no result", "of": {"calculation": "magnetocrystalline anisotropy", "settings": {"functional": "r2SCAN", "self-consistent": false}}, "method": {"name": "magnetocrystalline anisotropy, for the crystal as relaxed in r²SCAN", "program": "dft"}, "notes": ["The remaining notes are on the crystal's structure and ground state.", "r²SCAN can give a metal moments that are too large, or that the real one lacks, and can choose the wrong order."], "structure": {"cell": {"a": 4.927, "c": 9.937}, "sites": [["Y", "1a", 0, 0, 0], ["Y", "1b", 0, 0, 0.5], ["Y", "4i", 0, 0.5, 0.2532], ["Sc", "1c", 0.5, 0.5, 0], ["In", "1d", 0.5, 0.5, 0.5]], "relaxed_in": "r²SCAN", "starting_structure": "a calculated one from the Alexandria database"}, "ground_state": {"method": "r²SCAN", "program": "dft", "energy_above_hull_meV_per_atom": 64, "magnetic_order": "antiferromagnetic"}, "notes_on_the_results": {"notes": ["The anisotropy is not settled, since the spins' response to spin–orbit coupling could not be solved."]}, "run_times": {"this_calculation": ["r²SCAN single point with force-theorem magnetic anisotropy, stopped by an error, 2 runs (16 atoms, 147 k-points, spin-polarised): 93 s to 3.0 min each on 16 vCPUs (AMD EPYC)."]}}